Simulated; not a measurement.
{"formula": "C8H17NSSi", "space_group": "P-1", "property": "relaxed structure and formation energy", "method": {"name": "r²SCAN+rVV10", "program": "dft", "known_error": "On molecular and organic crystals with hydrogen in our tests, none with a Hubbard U, it put 14 formation energies 0.1 eV per atom below their measured enthalpies, and made volumes 5% too small, on average. Its competing phases and elements may have used any of our builds. Put on one zero, their energies agreed within 0.13 meV per atom in nine of ten, but about one magnetic run in fifty ended in another state."}, "notes": ["DFT took every step of the relaxation. No distortion of lower symmetry was looked for, except any that an order of spins or orbitals brings, so the crystal may be unstable against one.", "The hull is built from a list of measured and predicted phases of these elements, in the same method. Most of those were relaxed by a learned potential and then loosely by DFT, which in a few left the potential's cell as it was.", "The formation energy leaves out zero-point energy, which matters with so much hydrogen.", "The cohesive energy is relative to free atoms, and not to free molecules.", "An organic compound can lie far above the hull and still keep, since its bonds change only over high barriers.", "The groups are judged by their atoms' distances, and leave out bonds to metals.", "A label such as H1 counts that element's sites, in the structure's order.", "Our list of phases has no other structure of this formula, so none was compared.", "In a crystal of molecules, the gap in r²SCAN+rVV10 was typically 35 to 45% narrower than by G₀W₀ in our tests."], "values": {"formation_energy_eV_per_atom": -0.121, "energy_above_hull_meV_per_atom": 181, "cohesive_energy_eV_per_atom": 4.2, "band_gap_eV": 3.0, "gap_is_direct": false, "least_direct_gap_eV": 3.02, "density_g_per_cm3": 1.16, "volume_Å3_per_atom": 9.6, "magnetic_order": "none", "covalent_groups_of_non_metals_per_formula_unit": {"C8H17NSSi": 1}, "dimensions_of_bonding": 0, "is_polar": false, "nearest_neighbours_Å": {"H–C": 1.08, "N–C": 1.33, "C–S": 1.68, "Si–C": 1.87}, "neighbours": {"N": "3 C (1 at 1.33 and 2 at 1.46 Å)", "H1, H2, H3, H4, H5, H6, H7, H8, H9, H10, H11, H12, H13, H14, H15, H16 and H17": "1 C at 1.08 to 1.09 Å", "Si": "4 C at 1.87 Å [SiC₄ tetrahedron, angles 105 to 112°]", "C1, C7 and C8": "3 H at 1.09 Å and 1 Si at 1.87 Å", "C2": "1 H at 1.09 Å, 1 C at 1.34 Å and 1 Si at 1.87 Å (C–C–Si 129°)", "C3": "1 H at 1.09 Å and 2 C at 1.34 and 1.48 Å (C–C–C 124°)", "C4": "1 N at 1.33 Å, 1 C at 1.48 Å (N–C–C 118°) and 1 S at 1.68 Å", "C5 and C6": "3 H at 1.08 to 1.09 Å and 1 N at 1.46 Å", "S": "1 C at 1.68 Å"}, "lowest_mixture_of_other_formulas": [{"formula": "CH4", "space_group": "I-43m", "share_of_atoms": 0.714, "formation_energy_eV_per_atom": -0.258, "structure_is_from": "the Materials Project"}, {"formula": "C", "share_of_atoms": 0.143}, {"formula": "(NH4)2Si(NH3)S3·2NH3", "space_group": "P-1", "share_of_atoms": 0.055, "formation_energy_eV_per_atom": -0.467, "structure_is_from": "the Materials Project"}, {"formula": "Si3N4", "space_group": "P6_3/m", "share_of_atoms": 0.044, "formation_energy_eV_per_atom": -1.343, "structure_is_from": "the Materials Project"}, {"formula": "SiS2", "space_group": "P2_1/c", "share_of_atoms": 0.044, "formation_energy_eV_per_atom": -0.753, "structure_is_from": "the Materials Project"}], "energy_above_that_mixture_meV_per_atom": 181}, "structure": {"cell": {"a": 6.269, "b": 6.878, "c": 13.799, "alpha": 92.13, "beta": 99.26, "gamma": 112.98}, "sites": [["N", "2i", 0.1029, 0.3353, 0.1254], ["H", "2i", 0.0815, 0.7797, 0.5199], ["H", "2i", 0.1228, 0.159, 0.5633], ["H", "2i", 0.0823, 0.8892, 0.7864], ["H", "2i", 0.1564, 0.4249, 0.5589], ["H", "2i", 0.1736, 0.4115, 0.3553], ["H", "2i", 0.218, 0.2703, 0.772], ["H", "2i", 0.2064, 0.4424, 0.9199], ["H", "2i", 0.2319, 0.0989, 0.12], ["H", "2i", 0.1722, 0.963, 0.9155], ["H", "2i", 0.2516, 0.772, 0.8592], ["H", "2i", 0.3464, 0.3039, 0.0433], ["H", "2i", 0.3062, 0.158, 0.345], ["H", "2i", 0.4187, 0.5887, 0.3098], ["H", "2i", 0.4129, 0.6067, 0.4372], ["H", "2i", 0.4466, 0.3553, 0.1722], ["H", "2i", 0.489, 0.0519, 0.2981], ["H", "2i", 0.4983, 0.9139, 0.5728], ["Si", "2i", 0.1546, 0.7634, 0.3474], ["C", "2i", 0.0262, 0.2615, 0.5544], ["C", "2i", 0.063, 0.3065, 0.7716], ["C", "2i", 0.0608, 0.4031, 0.8571], ["C", "2i", 0.1337, 0.5376, 0.1244], ["C", "2i", 0.1139, 0.8309, 0.8577], ["C", "2i", 0.2924, 0.2688, 0.1143], ["C", "2i", 0.3042, 0.5753, 0.3633], ["C", "2i", 0.3834, 0.0411, 0.3551], ["S", "2i", 0.3792, 0.7295, 0.1014]], "relaxed_in": "r²SCAN+rVV10", "before_relaxation": {"source": "a measured one from the Crystallography Open Database", "space_group": "P-1", "cell": {"a": 6.261, "b": 6.93, "c": 14.43, "alpha": 92.03, "beta": 99.07, "gamma": 112.21}, "sites": [["N", "2i", 0.086, 0.3179, 0.1199], ["H", "2i", 0.0951, 0.7862, 0.4974], ["H", "2i", 0.0957, 0.1655, 0.5749], ["H", "2i", 0.0998, 0.9243, 0.8137], ["H", "2i", 0.1281, 0.4028, 0.5619], ["H", "2i", 0.1641, 0.403, 0.3502], ["H", "2i", 0.1974, 0.2869, 0.7698], ["H", "2i", 0.2016, 0.4475, 0.9033], ["H", "2i", 0.2169, 0.0952, 0.1086], ["H", "2i", 0.2167, 0.9347, 0.9217], ["H", "2i", 0.2337, 0.7736, 0.8437], ["H", "2i", 0.3016, 0.273, 0.0393], ["H", "2i", 0.322, 0.1138, 0.343], ["H", "2i", 0.3856, 0.5514, 0.3089], ["H", "2i", 0.3863, 0.572, 0.4198], ["H", "2i", 0.4129, 0.3213, 0.1494], ["H", "2i", 0.4684, 0.0134, 0.2906], ["H", "2i", 0.4938, 0.9637, 0.5967], ["Si", "2i", 0.154, 0.7419, 0.3407], ["C", "2i", 0.0135, 0.2603, 0.5633], ["C", "2i", 0.0674, 0.325, 0.7721], ["C", "2i", 0.0687, 0.4182, 0.8548], ["C", "2i", 0.1226, 0.5208, 0.1239], ["C", "2i", 0.1344, 0.842, 0.8634], ["C", "2i", 0.2695, 0.2459, 0.1029], ["C", "2i", 0.2885, 0.5435, 0.3568], ["C", "2i", 0.3909, 0.008, 0.3449], ["S", "2i", 0.3689, 0.707, 0.1028]]}}, "measured": ["Measured at 93 K: a = 6.261 Å, b = 6.930 Å, c = 14.430 Å, α = 92.03°, β = 99.07° and γ = 112.21° (Suzuki et al., Organic Chemistry Frontiers, 2015; COD 1553126). The relaxed volume is 5.6% smaller. In the measured cell, the relaxed fractional coordinates put every atom but H within 0.30 Å of its measured place, and every H within 0.50 Å. A measured place of H is often rough, above all where it was found with X-rays, which hardly see H and put it too near the atom that it is bonded to."], "notes_on_the_results": {"notes": ["Its volume ends 6% smaller than in the measured structure from which it began. The calculation leaves out thermal and zero-point expansion.", "The strongest bonds, judged by their lengths, form separate H₁₇SiC₈NS groups, and the shortest contact between those is H–H at 2.21 Å. Between atoms other than H it is C–S at 3.37 Å.", "Started from a learned potential's guess instead, DFT ends with 50 of the 56 atoms over 0.15 Å from the places that are given, by up to 1.18 Å for H, in a cell that is strained by up to 3%. That is 19 meV higher for all 56 atoms together, though on another k-mesh.", "The formation energy is relative to N₂ molecules, H₂ molecules, diamond Si, graphite and orthorhombic S₈.", "The SiS₂ in the mixture lies 7 meV per atom below a measured form, which is in space group Ibam (COD 1010272).", "No moments survive from a start with parallel spins.", "The band gap is indirect, from the zone-boundary point k = (0, 0, 0.5) to the zone-boundary point k = (0.5, 0, −0.5). The least direct gap lies at the zone-boundary point k = (0.5, 0, −0.5). Here k is in the reciprocal axes of the conventional cell."]}, "run_times": {"relaxation_and_ground_state": ["The learned potential PET-MAD, first guess at the structure, which DFT may not use (56 atoms): 34 s on 4 vCPUs (Intel Xeon).", "r²SCAN+rVV10 single point, 2 runs (56 atoms, 18 k-points, spin-polarised): 9 to 12 s each on 16 vCPUs (AMD EPYC).", "r²SCAN+rVV10 relaxation, 6 runs (56 atoms): from 9 s (24 k-points, 2 steps) to 33 s (24 k-points, 12 steps) on 16 vCPUs (AMD EPYC), summing to 2.3 min.", "r²SCAN+rVV10 single point with band energies, 2 runs (56 atoms, 24 k-points): 19 s (bands at 46 k-points) and 20 s (bands at 87 k-points) on 16 vCPUs (AMD EPYC).", "Together these used 55 vCPU-minutes."]}}